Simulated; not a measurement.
{"formula": "Cs3Zn2CoF9", "space_group": "R-3m", "property": "refractive index and optical absorption", "method": {"name": "r²SCAN+U by independent particles, moved to HSE06's gap, without excitons, local fields, phonons or spin–orbit coupling", "program": "dft", "known_error": "We have no test on magnets, and in our tests on 54 other crystals with direct gaps over 1.2 eV, it missed the refractive index measured below the gap by 3% on average."}, "notes": ["In a magnet one shift for all transitions is crude, and those within an ion's own shell, which colour many such crystals, are missing.", "The onsets share the error of HSE06's gap. In our tests on 44 magnetic insulators of 3d metals, HSE06 missed the measured gap, mostly an edge of absorption, by 0.7 eV on average, and was usually too wide.", "The remaining notes are on the crystal's structure and ground state.", "In our tests on five chlorides and bromides, the gap in r²SCAN with a U was up to 1.5 eV too narrow. We have tested no fluoride, whose gap may be several eV too narrow.", "r²SCAN+U can choose the wrong magnetic order, or give one to a crystal that really has none."], "caution": "Some of these results are doubtful; see the notes after them.", "values": {"refractive_index_at_long_wavelengths": 1.56, "electronic_permittivity": 2.42, "refractive_index_at_589_nm": 1.57, "refractive_index_at_589_nm_by_polarisation": {"across c": 1.56, "along c": 1.57}, "birefringence_at_long_wavelengths": 0.006, "birefringence_at_589_nm": 0.006, "abbe_number": 76, "onset_of_direct_absorption_at_1_per_μm_eV": 6.36, "onset_above_band_gap_eV": 1.68, "onset_of_direct_absorption_at_10_per_μm_eV": 7.93, "direct_absorption_at_589_nm_per_μm": 0, "efficiency_of_an_ideal_solar_cell_0.5_μm_thick_by_direct_absorption_percent": 0.0}, "structure": {"cell": {"a": 6.18, "c": 22.492}, "sites": [["Cs", "3a", 0, 0, 0], ["Cs", "6c", 0, 0, 0.2131], ["Zn", "6c", 0, 0, 0.3775], ["Co", "3b", 0, 0, 0.5], ["F", "9e", 0.5, 0, 0], ["F", "18h", 0.1437, 0.8563, 0.56]], "relaxed_in": "r²SCAN+U (U = 2.3 eV on Co)", "starting_structure": "a calculated one, made by putting other elements into a structure from the Materials Project or the Crystallography Open Database and relaxing it with the learned potential PET-OMat"}, "ground_state": {"method": "r²SCAN+U", "program": "dft", "energy_above_hull_meV_per_atom": 8, "magnetic_order": "ferromagnetic", "kind_of_order_is_decided_in_this_method": false}, "notes_on_the_results": {"notes": ["Those differ slightly, which adds to the error of any difference between the runs, and can by itself fail a check.", "Every transition is moved up by 1.04 eV, which makes the least direct gap 4.72 eV, as in HSE06. The band gap in HSE06 is 4.68 eV, and without phonons nothing is absorbed between the two.", "The transition across r²SCAN+U's least direct gap, at Γ, is forbidden or nearly so: its Kane energy 2|p|²/m is under 0.01 eV. The first transition at that point whose mean Kane energy is 1 eV or more lies 2.75 eV higher.", "Direct absorption that is under 1 per μm, but can still matter in a thick piece, begins at the least direct gap of 4.72 eV.", "Some polarisation reaches 1 per μm at 6.34 eV, but from 6.47 to 6.72 eV none does, and only at 6.94 eV do they all. By axis, it is first reached at 6.34 eV across c and 6.94 eV along c. In between, the strongest absorption falls back to 0.51 per μm, at 6.52 eV.", "Up to 12 eV, the mean ε₂, smoothed by 0.1 eV, has a peak of 2.1 at 9.7 eV.", "A weaker band lies below the main absorption, and the onset at 1 per μm may be either's.", "The remaining notes are on the crystal's structure and ground state.", "The magnetic order is undecided, since the lowest states are too close to rank with confidence.", "The gap depends on the order: in r²SCAN+U and on the same k-points, another state, with opposed spins and no net moment, has a gap that is 0.05 eV wider."]}, "run_times": {"this_property": ["HSE06 single point with band energies (15 atoms, 25 k-points, bands at 3 k-points, spin-polarised): 2.2 min on 16 vCPUs (Intel Xeon).", "PBEsol+U single point (15 atoms, 16 k-points, spin-polarised): 14 s on 4 vCPUs (Intel Xeon).", "PBEsol+U search for the lowest filling of the orbitals (15 atoms, 16 k-points, spin-polarised, light settings): 28 s on 4 vCPUs (Intel Xeon).", "PBEsol+U single point (15 atoms, 16 k-points, spin-polarised): 10 s on 4 vCPUs (Intel Xeon).", "HSE06 single point with band energies (15 atoms, 25 k-points, bands at 3 k-points, spin-polarised): 63 s on 16 vCPUs (Intel Xeon).", "r²SCAN+U single point with independent-particle optics (15 atoms, 200 k-points, 123 bands, k·p interpolation between the k-points, spin-polarised): 1.8 min on 16 vCPUs (Intel Xeon).", "r²SCAN+U single point with independent-particle optics (15 atoms, 200 k-points, 1 k-point for the optics, 34 empty bands, spin-polarised): 18 s on 16 vCPUs (Intel Xeon).", "Together these used 89 vCPU-minutes."]}}